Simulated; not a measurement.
{"series": "Capture at the levels of v_O in polar orthorhombic HfO₂", "what_changes": "the charge", "about": "These values are gathered from the members' own records, and the series may have further members that aren't given here. A pair of members is compared in the methods that have both. The methods disagree on it if two put it in opposite orders, each by more than any stated margin, and it's otherwise too close to tell if one is within that margin. Signs are counted likewise. A percentage is null where the mean size is within the margin. Agreement between methods doesn't show that they're right.", "quantities": [{"quantity": "the level above the valence band, in eV", "methods_and_checks": ["DFT, in supercells of 120 to 224 sites, with the screened hybrid HSE06, r²SCAN with 1/ε∞ of exact exchange (DD-r²SCAN), the middle-range hybrid HISS and plain r²SCAN. Each has its own band edges and its own curves, along the line between the two charges' minima. A small v is a vacancy. HSE06's levels passed their lab check, missing 55 measured ones, mostly in Si, Ge and GaN, by 0.13 eV on average (10% of the gap), while HISS's and r²SCAN's failed it. HSE06's differences within a host missed by 0.14 eV, nearly their own mean size, its only three in oxides were about 0.4 eV too shallow, and no gate oxide or silicon nitride was checked."], "members": [{"member": "(+2/+1)", "note": "It lies on site 2 of O's 2 kinds (4 Hf at a mean 2.18 Å in the crystal). Its own record has further notes.", "HSE06": 3.76, "DD-r²SCAN": 4.15, "HISS": 4.4, "r²SCAN": 2.95}, {"member": "(+1/0)", "note": "It lies on site 2 of O's 2 kinds (4 Hf at a mean 2.18 Å in the crystal). Its own record has further notes.", "HSE06": 3.85, "DD-r²SCAN": 4.33, "HISS": 4.52, "r²SCAN": 3.1}, {"member": "(0/-1)", "note": "It lies on site 2 of O's 2 kinds (4 Hf at a mean 2.18 Å in the crystal).", "HSE06": 5.34, "DD-r²SCAN": 5.76, "HISS": 6.07, "r²SCAN": 4.47}, {"member": "(-1/-2)", "note": "It lies on site 2 of O's 2 kinds (4 Hf at a mean 2.18 Å in the crystal).", "HSE06": 5.53, "DD-r²SCAN": 6.01, "HISS": 6.28, "r²SCAN": 4.71}], "agreement": {"margin": 0.03, "all methods": {"on_each_member's_sign": {"agree": 4, "disagree": 0}, "on_each_pair's_order": {"agree": 6, "disagree": 0}}, "DD-r²SCAN against HSE06": {"on_each_member's_sign": {"agree": 4, "disagree": 0}, "on_each_pair's_order": {"agree": 6, "disagree": 0}, "mean_difference": 0.443, "mean_absolute_difference_as_percent_of_the_mean_size": 9.6, "mean_absolute_difference_in_changes_between_members_as_percent_of_their_mean_size": 4.9}, "HISS against HSE06": {"on_each_member's_sign": {"agree": 4, "disagree": 0}, "on_each_pair's_order": {"agree": 6, "disagree": 0}, "mean_difference": 0.698, "mean_absolute_difference_as_percent_of_the_mean_size": 15.1, "mean_absolute_difference_in_changes_between_members_as_percent_of_their_mean_size": 5.7}, "r²SCAN against HSE06": {"on_each_member's_sign": {"agree": 4, "disagree": 0}, "on_each_pair's_order": {"agree": 6, "disagree": 0}, "mean_difference": -0.812, "mean_absolute_difference_as_percent_of_the_mean_size": 17.6, "mean_absolute_difference_in_changes_between_members_as_percent_of_their_mean_size": 5.4}}}, {"quantity": "the mean of the two charges' relaxation energies, in eV", "methods_and_checks": ["DFT, in supercells of 120 to 224 sites, with the screened hybrid HSE06, r²SCAN with 1/ε∞ of exact exchange (DD-r²SCAN), the middle-range hybrid HISS and plain r²SCAN. Each has its own band edges and its own curves, along the line between the two charges' minima. A small v is a vacancy. These missed their lab check: 20 in HSE06, mostly in GaN, were too large by 0.17 eV on average (53% of their mean), as an offset and not a factor, though changes within a host were good to 28%."], "members": [{"member": "(+2/+1)", "note": "It lies on site 2 of O's 2 kinds (4 Hf at a mean 2.18 Å in the crystal). Its own record has further notes.", "HSE06": 1.44, "DD-r²SCAN": 1.49, "HISS": 1.55, "r²SCAN": 1.35}, {"member": "(+1/0)", "note": "It lies on site 2 of O's 2 kinds (4 Hf at a mean 2.18 Å in the crystal). Its own record has further notes.", "HSE06": 1.03, "DD-r²SCAN": 1.05, "HISS": 1.1, "r²SCAN": 0.96}, {"member": "(0/-1)", "note": "It lies on site 2 of O's 2 kinds (4 Hf at a mean 2.18 Å in the crystal). r²SCAN's rests on an extended curve.", "HSE06": 0.82, "DD-r²SCAN": 0.86, "HISS": 0.89, "r²SCAN": 0.75}, {"member": "(-1/-2)", "note": "It lies on site 2 of O's 2 kinds (4 Hf at a mean 2.18 Å in the crystal).", "HSE06": 0.76, "DD-r²SCAN": 0.78, "HISS": 0.82, "r²SCAN": 0.67}], "agreement": {"margin": 0.03, "all methods": {"on_each_member's_sign": {"agree": 4, "disagree": 0}, "on_each_pair's_order": {"agree": 6, "disagree": 0}}, "DD-r²SCAN against HSE06": {"on_each_member's_sign": {"agree": 4, "disagree": 0}, "on_each_pair's_order": {"agree": 6, "disagree": 0}, "mean_difference": 0.0325, "mean_absolute_difference_as_percent_of_the_mean_size": 3.2, "mean_absolute_difference_in_changes_between_members_as_percent_of_their_mean_size": 4.9}, "HISS against HSE06": {"on_each_member's_sign": {"agree": 4, "disagree": 0}, "on_each_pair's_order": {"agree": 6, "disagree": 0}, "mean_difference": 0.0775, "mean_absolute_difference_as_percent_of_the_mean_size": 7.7, "mean_absolute_difference_in_changes_between_members_as_percent_of_their_mean_size": 6.7}, "r²SCAN against HSE06": {"on_each_member's_sign": {"agree": 4, "disagree": 0}, "on_each_pair's_order": {"agree": 6, "disagree": 0}, "mean_difference": -0.08, "mean_absolute_difference_as_percent_of_the_mean_size": 7.9, "mean_absolute_difference_in_changes_between_members_as_percent_of_their_mean_size": 3.6}}}, {"quantity": "the classical barrier to capturing an electron, in eV, where the level is in the gap and the curves give one under 2.5", "methods_and_checks": ["DFT, in supercells of 120 to 224 sites, with the screened hybrid HSE06, r²SCAN with 1/ε∞ of exact exchange (DD-r²SCAN), the middle-range hybrid HISS and plain r²SCAN. Each has its own band edges and its own curves, along the line between the two charges' minima. A small v is a vacancy. These missed their lab check: half of 16 in HSE06 were 0.12 to 2.3 eV where the measured activation energy is under 0.09, so a high one doesn't show that the real capture is slow."], "members": [{"member": "(+2/+1)", "note": "It lies on site 2 of O's 2 kinds (4 Hf at a mean 2.18 Å in the crystal). Its own record has further notes. HSE06's, HISS's and r²SCAN's rest on an extended curve.", "r²SCAN": 0.08}, {"member": "(+1/0)", "note": "It lies on site 2 of O's 2 kinds (4 Hf at a mean 2.18 Å in the crystal). Its own record has further notes."}, {"member": "(0/-1)", "note": "It lies on site 2 of O's 2 kinds (4 Hf at a mean 2.18 Å in the crystal). DD-r²SCAN's, HISS's and r²SCAN's rest on an extended curve.", "HSE06": 0.0, "DD-r²SCAN": 0.03, "HISS": 0.0, "r²SCAN": 0.02}, {"member": "(-1/-2)", "note": "It lies on site 2 of O's 2 kinds (4 Hf at a mean 2.18 Å in the crystal).", "HSE06": 0.01, "DD-r²SCAN": 0.01, "HISS": 0.0, "r²SCAN": 0.07}]}, {"quantity": "the classical barrier to capturing a hole, in eV, where the level is in the gap and the curves give one under 2.5", "methods_and_checks": ["DFT, in supercells of 120 to 224 sites, with the screened hybrid HSE06, r²SCAN with 1/ε∞ of exact exchange (DD-r²SCAN), the middle-range hybrid HISS and plain r²SCAN. Each has its own band edges and its own curves, along the line between the two charges' minima. A small v is a vacancy. These missed their lab check: half of 16 in HSE06 were 0.12 to 2.3 eV where the measured activation energy is under 0.09, so a high one doesn't show that the real capture is slow."], "members": [{"member": "(+2/+1)", "note": "It lies on site 2 of O's 2 kinds (4 Hf at a mean 2.18 Å in the crystal). Its own record has further notes."}, {"member": "(+1/0)", "note": "It lies on site 2 of O's 2 kinds (4 Hf at a mean 2.18 Å in the crystal). Its own record has further notes."}, {"member": "(0/-1)", "note": "It lies on site 2 of O's 2 kinds (4 Hf at a mean 2.18 Å in the crystal). HSE06's is over 2.5."}, {"member": "(-1/-2)", "note": "It lies on site 2 of O's 2 kinds (4 Hf at a mean 2.18 Å in the crystal). HSE06's is over 2.5."}]}]}